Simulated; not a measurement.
{"formula": "MgHgS2", "space_group": "Cm", "property": "effective masses", "method": {"name": "r²SCAN without spin–orbit coupling or phonons, as the bare bands' conductivity masses, averaged over each edge's carriers at 300 K", "program": "The DFT code and BoltzTraP2 26.3.1", "known_error": "In our tests against HSE06 with spin–orbit coupling, r²SCAN's mean masses were 8% off for the electrons of 12 semiconductors and 13% off for the holes of nine, which were mostly too light."}, "notes": ["A carrier's mass is the harmonic mean over directions.", "The distance to the next band is the least at one k-point, among the states within 0.1 eV of the edge.", "Spin–orbit coupling on its heavy atoms can change the masses markedly.", "The remaining notes are on the crystal's structure and ground state.", "The gap in r²SCAN is typically 20 to 30% too narrow, by our tests."], "structure": {"cell": {"a": 15.081, "b": 4.116, "c": 7.058, "beta": 117.5}, "sites": [["Mg", "2a", 0, 0, 0], ["Mg", "2a", 0.255, 0, 0.5928], ["Hg", "2a", 0.5037, 0, 0.4975], ["Hg", "2a", 0.748, 0, 0.0805], ["S", "2a", 0.0712, 0, 0.3911], ["S", "2a", 0.313, 0, 0.3206], ["S", "2a", 0.5568, 0, 0.9], ["S", "2a", 0.8156, 0, 0.8062]], "relaxed_in": "r²SCAN", "starting_structure": "a calculated one from the Alexandria database"}, "values": {"electron_mass_mₑ": 0.19, "electron_masses_by_direction_mₑ": {"at 19° from the normal to the bc plane": 0.18, "along b": 0.19, "at 19° from c": 0.22}, "electron_density_of_states_mass_mₑ": 0.19, "effective_density_of_conduction_states_at_300_K_per_cm3": 2e+18, "conduction_bottom_at": "Γ", "distance_to_the_next_conduction_band_eV": 1.02, "hole_mass_mₑ": 1.3, "hole_masses_by_direction_mₑ": {"along b": 0.81, "at 28° from [101]": 1.3, "at 16° from [10−1]": 3.2}, "hole_density_of_states_mass_mₑ": 2.2, "effective_density_of_valence_states_at_300_K_per_cm3": 8.5e+19, "valence_top_at": "Γ", "distance_to_the_next_valence_band_eV": 0.01}, "ground_state": {"method": "r²SCAN", "program": "dft", "energy_above_hull_meV_per_atom": 36, "magnetic_order": "none"}, "run_times": {"this_property": ["r²SCAN single point with band energies (8 atoms, 48 k-points, bands at 85 k-points): 23 s on 4 vCPUs (AMD EPYC).", "r²SCAN single point with band energies, 4 runs (8 atoms, 48 k-points): from 14 s (bands at 252 k-points) to 16 s (bands at 320 k-points) on 16 vCPUs (AMD EPYC), summing to 59 s.", "BoltzTraP2, band interpolation and Boltzmann transport (8 atoms, 5 bands, 566 irreducible k-points): 6 s on 4 vCPUs (Intel Xeon).", "Together these used 18 vCPU-minutes."]}}